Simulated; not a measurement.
{"formula": "TaTe2", "space_group": "R-3m", "property": "one free layer's structure and bands, and the energy to peel it off the crystal", "method": {"name": "r²SCAN+rVV10", "program": "dft", "known_error": "Layers with moments or a Hubbard U are all but untested against measurement, and in our tests of r²SCAN+rVV10 on others its exfoliation energies lay within the wide scatter of measurements for three crystals and 35% under the one measurement for a fourth, and of gapless layers only graphene has been compared, whose work function it put 0.3 eV too low."}, "notes": ["The layer's values leave out spin–orbit coupling.", "r²SCAN can give a metal moments that the real one lacks, so the layer's may be false, and so may the bands that it has with them.", "The shortest contact between the crystal's layers is Te–Te.", "The layer was relaxed with about 14 Å of vacuum between its images, keeping its symmetry, and wasn't tested for distortions or unstable vibrations. Its cell is converged to about 0.3% by its stress, with any steps made between relaxations in fixed cells.", "The space group and the ground state are the bulk crystal's, as are the sizes of the errors in the later notes, though their warnings about the method hold for the layer too."], "caution": "Some of these results are doubtful; see the notes after them.", "values": {"exfoliation_energy_meV_per_Å2": 23.5, "exfoliation_energy_meV_per_atom": 92, "exfoliation_energy_from_a_better_stacking_meV_per_Å2": 24.2, "layer_band_gap_eV": 0.0, "layer_states_at_fermi_level_per_eV_per_atom": 0.48, "layer_work_function_eV": 4.5, "layer_magnetic_order": "ferromagnetic", "layer_net_moment_μB_per_formula_unit": 0.35, "layer_thickness_between_outermost_nuclei_Å": 3.6, "layer_strain_when_freed_percent": 0.3, "layer_spacing_in_the_crystal_Å": 7.04, "shortest_contact_between_layers_Å": 4.03}, "structure": {"free_layer": {"layer_group_in_its_standard_setting": "p-3m1", "cell": {"a": 3.699, "b": 3.699, "gamma": 120.0}, "columns": ["element", "x", "y", "height_Å", "moment_within_its_sphere_μB"], "atoms": [["Ta", 0.0, 0.0, 0.0, 0.24], ["Te", 0.3333, 0.6667, -1.798, -0.01], ["Te", 0.6667, 0.3333, 1.798, -0.01]], "relaxed_in": "r²SCAN+rVV10"}, "bulk_crystal": {"cell": {"a": 3.687, "c": 21.109}, "sites": [["Ta", "3a", 0, 0, 0], ["Te", "6c", 0, 0, 0.2479]], "relaxed_in": "r²SCAN+rVV10", "starting_structure": "a calculated one from the Alexandria database"}}, "ground_state": {"method": "r²SCAN+rVV10", "program": "dft", "energy_above_hull_meV_per_atom": 41, "magnetic_order": "none"}, "notes_on_the_results": {"notes": ["By an estimate from runs of rigid layers, the crystal would gain 0.7 meV/Å² by sliding its layers to another stacking.", "Unlike the crystal, the free layer has moments, from a start with parallel spins, which alone was tried.", "The remaining notes are on the crystal's structure and ground state.", "The crystal lies 41 meV per atom above another structure of this formula, one from the Materials Project in space group C2/m."]}, "run_times": {"this_property": ["r²SCAN+rVV10 single point, 8 runs (3 atoms): from 7 s to 39 s (both of those: 2,250 k-points) on 4 vCPUs, summing to 2.0 min.", "r²SCAN+rVV10 single point (3 atoms, 2,250 k-points): 14 s on 16 vCPUs (AMD EPYC).", "r²SCAN+rVV10 relaxation in a fixed cell, 3 runs (3 atoms, 225 k-points, spin-polarised, cell with vacuum): from 5 s (4 steps) to 10 s (3 steps) on 16 vCPUs, summing to 21 s.", "r²SCAN+rVV10 single point with band energies (3 atoms, 225 k-points, bands at 115 k-points, spin-polarised, cell with vacuum): 6 s on 16 vCPUs (AMD EPYC).", "Together these used 19 vCPU-minutes."]}}